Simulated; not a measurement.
{"formula": "Cu2MnCl6", "space_group": "P2_1/c", "property": "band gap", "method": {"name": "HSE06, without phonons or spin–orbit coupling", "program": "dft", "known_error": "In our tests on 44 magnetic insulators of 3d metals, HSE06 missed the measured gap, mostly an edge of absorption, by 0.7 eV on average, and was usually too wide."}, "notes": ["HSE06's band edges were sought on its k-mesh, at points where the ground state's bands lie at or near their edges, and where its own levels pointed to a narrower gap. So a place that symmetry doesn't fix is usually taken from those bands, and is only rough.", "HSE06 can hold up moments and open a false gap in a compound that is really a metal, as many with one d electron or a mixed valence are.", "Coordinates of k are in the reciprocal axes of the conventional cell.", "The remaining notes are on the crystal's structure and ground state.", "r²SCAN binds monovalent Cu in halides too weakly against divalent Cu and the metal, by 0.3 to 0.5 eV for each Cu atom in our tests against measurement. So it makes the real CuCl, CuBr and CuI unstable, and halides with less Cu too stable.", "r²SCAN+U can choose the wrong magnetic order, or give one to a crystal that really has none."], "caution": "The crystal's structure or ground state is in some doubt; see the notes after the results.", "structure": {"cell": {"a": 6.155, "b": 5.715, "c": 11.975, "beta": 113.7}, "sites": [["Cu", "4e", 0.3411, 0.0136, 0.8311], ["Mn", "2a", 0, 0, 0], ["Cl", "4e", 0.0475, 0.2425, 0.8431], ["Cl", "4e", 0.3152, 0.7662, -0.0215], ["Cl", "4e", 0.3643, 0.2325, 0.1808]], "relaxed_in": "r²SCAN+U (U = 1.7 eV on Mn)", "starting_structure": "a calculated one from the Alexandria database"}, "values": {"band_gap_eV": 1.58, "gap_type": "indirect", "valence_top_at": "zone-boundary point k = (0.5, 0, −0.5)", "conduction_bottom_at": "zone-boundary point k = (0.5, 0.5, −0.5)", "least_direct_gap_eV": 1.62, "least_direct_gap_at": "near k = (0.27, 0.29, −0.63)", "sizes_of_the_largest_moments_within_atomic_spheres_μB": {"Mn": 4.43, "Cu": 0.66, "Cl": 0.1}}, "ground_state": {"method": "r²SCAN+U", "program": "dft", "energy_above_hull_meV_per_atom": 69, "band_gap_eV": 0.27, "magnetic_order": "antiferromagnetic"}, "notes_on_the_results": {"notes": ["The remaining notes are on the crystal's structure and ground state.", "The crystal's relaxation moved far from the starting structure."]}, "run_times": {"this_property": ["HSE06 single point with band energies, 4 runs (18 atoms, 18 k-points, spin-polarised): from 72 s (bands at 8 k-points) to 2.0 min (bands at 17 k-points) on 16 vCPUs (Intel Xeon), summing to 6.0 min."]}}